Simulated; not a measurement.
{"material": "amorphous SiO₂/largely crystalline HfO₂ with an oxide layer of 50% Ba and 50% Sc", "family": "dipole layers between amorphous silica and largely crystalline hafnia", "design": {"dopant": "Sc", "codopant": "Ba", "share": 50}, "added_cations_1e14_per_cm2": {"Ba": 3.63, "Sc": 3.63}, "method": "Learned potentials made this structure. NEP89 quenched the two films, and PET-MAD relaxed them, and then, with every mass set to 25 u, melted the middle of the stack at 5000 K, held it at 3200 K for 4.5 ps, cooled it to 1400 K in 9 ps and then to 100 K, and relaxed it. r²SCAN at 500 eV (PAW, Γ point, dipole correction) then relaxed it for up to 12 steps, towards 0.12 eV/Å. Atoms tagged 0 stayed where the potentials put them, and those tagged 2 moved as one body. The undoped stacks' and crystalline oxides' values were calculated beforehand in the DFT code, with the same PAW files. A threshold shift is the vacuum step of a blank, which is the same stack with a layer of HfO₂, less this stack's.", "check_against_measurements": "This method missed its check: for six elements, differences between mean shifts were 0.32 V off, where 0.25 was allowed and predicting no change gives 0.44. That supports a large change's direction, and not its size. The other quantities are unchecked. No measured shift was compared for Ba. Measured with Sc alone, in other stacks: −0.05 V for a whole film of its oxide, with fixed charge taken out (Adachi et al., ECS Transactions 11(4), 157, 2007).", "limits": "There is no silicon channel, gate metal or fixed charge, and the layer was put at the interface by hand. The potentials have no explicit long-range electrostatics. PET-MAD's energies favour large dipoles more than r²SCAN's do, so it probably exaggerates differences between layers. The slab's free faces can set its gap. The melt's height is fixed by an assumed volume for each oxide, which the added thickness mostly repeats.", "note": "This is one small glass. Its step scatters from glass to glass by 0.6 to 1.2 V, depending on the layer, so only the mean of many is a prediction. A state's shares are as the DFT code divides it among the atoms, and another division would give other shares.", "zero_of_the_shifts": "The blank only adds HfO₂ to HfO₂, which should shift nothing, yet its vacuum step lies 0.26 ± 0.05 V from that of the stack with no layer, for an unknown cause. So the zero of these shifts is unsure by about that much, and those from the blank were mostly more negative than the measured ones.", "threshold_shift_of_all_cells_V": {"mean": -0.88, "standard_error": 0.081, "cells": 128, "mean_from_the_stack_with_no_layer": -0.615}, "r2SCAN": {"vacuum_step_hafnia_less_silica_eV": -1.744, "slab_gap_eV": 3.646, "highest_filled_state_shares": {"O": 0.94, "Si": 0.0, "Hf": 0.01, "Ba": 0.01, "Sc": 0.04}, "lowest_empty_state_shares": {"O": 0.39, "Si": 0.0, "Hf": 0.61, "Ba": 0.0, "Sc": 0.0}, "threshold_shift_V": -0.641, "largest_force_left_eV_per_angstrom": 0.079, "dopants": {"Ba": {"effective_coordination_number": 5.17, "oxygen_bond_angstrom": 2.729, "share_of_its_oxygens_on_Si": 0.63, "share_of_its_oxygens_on_Hf": 0.47}, "Sc": {"effective_coordination_number": 4.93, "oxygen_bond_angstrom": 2.075, "share_of_its_oxygens_on_Si": 0.41, "share_of_its_oxygens_on_Hf": 0.59}}, "Si_O_Si_bridges": 40, "oxygens_on_one_Si": 16, "O_O_bonds": 0}, "structure_from_the_learned_potentials": {"cell_angstrom": [10.5, 10.5, 29.0], "elements": "O Si Si Si O O O Si O O O Si Si O Si O Si Si Si O Si O O Si O O O Si Si O O O O O Si O O Si O O Si O O O O Si O O Si O O O O Si O Si O O O Si Si O O Si O O O O O O O O Hf O O Hf O O O O Hf O O Hf Hf O Hf O O O Hf O Hf O O O O O Hf O Hf O O O Hf O O Hf O O Hf Hf O O Hf O O O O Hf Hf O O O O Hf O Hf O O Hf O O O Hf O O O Hf O Hf O O Hf O Ba Sc Sc O O O O Sc O Sc O O Ba O O Ba Ba", "tags": "111000111110010001101110010110011100010110000011001010110000011100100001212122111212211222111112212121112212111121222211221111222212112222221121111111111111111111", "positions_angstrom": [[3.005, 5.542, 11.519], [4.028, 4.243, 11.362], [6.341, 7.464, 9.196], [1.159, 3.825, 5.965], [6.919, 7.622, 5.981], [6.469, 1.469, 6.202], [10.435, 4.294, 10.003], [9.715, 3.337, 11.183], [0.268, 2.196, 11.864], [7.101, 0.678, 11.014], [5.168, 1.292, 13.131], [8.874, 3.632, 6.291], [10.361, 4.846, 8.466], [2.165, 6.992, 17.956], [3.841, 4.795, 5.769], [1.033, 4.197, 7.552], [7.846, 0.888, 6.88], [8.137, 1.194, 9.953], [4.077, 9.355, 10.054], [4.77, 3.497, 5.37], [6.393, 7.246, 12.099], [9.642, 0.628, 10.038], [5.589, 8.527, 16.604], [8.081, 8.376, 6.865], [1.217, 0.791, 8.202], [6.846, 6.455, 13.429], [1.856, 8.238, 7.383], [9.529, 6.586, 15.442], [0.456, 10.494, 9.421], [8.982, 2.022, 6.584], [10.392, 9.069, 8.834], [5.324, 4.482, 12.196], [3.084, 8.106, 10.414], [7.268, 8.615, 12.123], [2.26, 1.358, 7.099], [3.602, 4.779, 7.368], [3.718, 9.927, 8.592], [0.952, 0.748, 12.263], [2.317, 4.683, 5.177], [3.395, 2.755, 11.688], [3.865, 1.289, 12.201], [7.567, 8.204, 8.424], [1.594, 2.268, 5.95], [10.159, 4.002, 5.339], [4.715, 6.122, 5.447], [6.066, 3.047, 6.253], [2.116, 7.605, 12.787], [5.526, 8.712, 9.817], [0.318, 7.854, 7.858], [0.245, 6.421, 8.632], [1.273, 10.405, 10.864], [8.157, 9.908, 6.324], [2.457, 0.88, 12.994], [4.162, 3.597, 8.31], [8.452, 2.754, 10.327], [3.243, 7.163, 11.766], [7.372, 3.883, 5.729], [3.384, 2.216, 7.912], [7.768, 0.681, 8.465], [3.17, 9.232, 7.216], [5.41, 7.195, 6.457], [4.198, 4.129, 9.772], [6.725, 6.619, 10.552], [5.118, 9.798, 15.673], [5.585, 6.609, 7.972], [2.811, 0.039, 6.323], [4.12, 0.093, 11.1], [9.612, 7.793, 6.737], [8.996, 4.578, 7.613], [4.389, 8.449, 6.525], [5.712, 3.369, 7.825], [8.757, 8.066, 15.484], [4.321, 10.487, 23.395], [10.206, 7.372, 18.952], [5.793, 10.488, 22.01], [3.12, 0.174, 19.648], [3.028, 8.744, 23.767], [8.313, 6.986, 21.815], [7.354, 10.486, 18.14], [7.537, 8.719, 20.153], [0.36, 1.644, 17.819], [8.316, 3.487, 21.817], [10.123, 10.102, 18.699], [4.321, 3.487, 23.397], [6.905, 5.24, 22.301], [4.934, 10.153, 19.06], [0.414, 5.223, 18.39], [5.788, 6.988, 22.008], [0.222, 1.737, 23.818], [0.221, 8.738, 23.82], [5.902, 1.423, 18.213], [9.566, 5.084, 19.871], [8.336, 3.466, 19.466], [7.082, 1.721, 20.113], [1.822, 5.295, 20.153], [3.068, 10.488, 21.809], [5.469, 8.736, 23.823], [2.215, 8.752, 19.975], [9.573, 3.487, 23.398], [8.129, 0.672, 13.955], [1.654, 5.242, 22.296], [0.784, 9.176, 16.064], [1.592, 3.527, 18.196], [0.066, 6.112, 16.629], [1.658, 1.739, 22.294], [0.537, 6.991, 22.005], [7.387, 6.903, 18.039], [6.908, 1.737, 22.303], [1.867, 1.716, 20.224], [9.604, 1.88, 19.592], [6.747, 10.438, 12.838], [8.464, 6.848, 19.736], [5.793, 3.488, 22.01], [4.152, 4.921, 19.075], [1.657, 8.74, 22.293], [0.542, 10.489, 22.004], [0.219, 5.239, 23.82], [5.466, 5.239, 23.823], [8.27, 5.554, 15.475], [2.901, 3.459, 19.67], [9.571, 6.988, 23.397], [8.319, 10.481, 21.817], [7.068, 5.222, 20.093], [9.633, 3.648, 17.783], [5.023, 7.226, 19.102], [8.524, 0.149, 19.728], [3.066, 3.49, 21.813], [9.576, 10.485, 23.396], [8.279, 5.24, 23.771], [8.282, 1.74, 23.772], [0.946, 8.754, 18.046], [3.026, 5.244, 23.767], [4.174, 2.023, 19.093], [5.98, 9.326, 14.379], [6.906, 8.738, 22.3], [3.061, 6.997, 21.811], [0.54, 3.49, 22.005], [3.029, 1.741, 23.766], [4.318, 6.99, 23.396], [5.469, 1.737, 23.823], [3.193, 6.831, 19.637], [5.412, 0.758, 16.373], [8.279, 8.737, 23.773], [5.901, 5.418, 18.163], [5.54, 5.703, 16.246], [10.176, 3.446, 14.89], [6.224, 8.71, 18.466], [1.891, 0.219, 15.152], [1.446, 1.889, 16.003], [9.556, 1.071, 16.442], [3.538, 9.651, 15.356], [0.278, 0.054, 13.584], [9.338, 10.11, 15.15], [6.686, 3.411, 18.096], [6.788, 7.1, 15.386], [2.001, 0.116, 18.008], [0.017, 6.392, 14.188], [10.207, 6.819, 11.842], [9.295, 4.244, 12.42], [4.77, 7.465, 12.256], [2.528, 7.099, 15.203], [6.701, 3.84, 13.946]]}, "structure_after_r2SCAN": {"cell_angstrom": [10.5, 10.5, 29.0], "elements": "O Si Si Si O O O Si O O O Si Si O Si O Si Si Si O Si O O Si O O O Si Si O O O O O Si O O Si O O Si O O O O Si O O Si O O O O Si O Si O O O Si Si O O Si O O O O O O O O Hf O O Hf O O O O Hf O O Hf Hf O Hf O O O Hf O Hf O O O O O Hf O Hf O O O Hf O O Hf O O Hf Hf O O Hf O O O O Hf Hf O O O O Hf O Hf O O Hf O O O Hf O O O Hf O Hf O O Hf O Ba Sc Sc O O O O Sc O Sc O O Ba O O Ba Ba", "tags": "111000111110010001101110010110011100010110000011001010110000011100100001212122111212211222111112212121112212111121222211221111222212112222221121111111111111111111", "positions_angstrom": [[2.775, 5.473, 11.302], [3.807, 4.172, 11.319], [6.339, 7.444, 9.171], [1.159, 3.825, 5.965], [6.919, 7.622, 5.981], [6.469, 1.469, 6.202], [10.439, 4.324, 10.009], [9.688, 3.323, 11.118], [0.244, 2.206, 11.824], [7.041, 0.789, 10.988], [5.09, 1.322, 13.054], [8.874, 3.632, 6.291], [10.361, 4.846, 8.466], [2.213, 6.817, 17.667], [3.841, 4.795, 5.769], [1.033, 4.197, 7.552], [7.846, 0.888, 6.88], [8.138, 1.175, 9.936], [4.046, 9.286, 10.022], [4.77, 3.497, 5.37], [6.273, 7.218, 11.995], [9.598, 0.506, 10.115], [5.549, 8.334, 16.386], [8.081, 8.376, 6.865], [1.217, 0.791, 8.202], [6.784, 6.385, 13.268], [1.856, 8.238, 7.383], [9.515, 6.415, 15.217], [0.44, 10.493, 9.41], [8.982, 2.022, 6.584], [10.392, 9.069, 8.834], [4.859, 4.427, 12.444], [3.023, 8.038, 10.244], [7.14, 8.598, 11.984], [2.26, 1.358, 7.099], [3.602, 4.779, 7.368], [3.718, 9.927, 8.592], [0.917, 0.741, 12.195], [2.317, 4.683, 5.177], [3.243, 2.615, 11.457], [3.788, 1.238, 12.126], [7.567, 8.204, 8.424], [1.594, 2.268, 5.95], [10.159, 4.002, 5.339], [4.715, 6.122, 5.447], [6.066, 3.047, 6.253], [1.967, 7.577, 12.584], [5.505, 8.669, 9.796], [0.318, 7.854, 7.858], [0.245, 6.421, 8.632], [1.316, 10.447, 10.803], [8.157, 9.908, 6.324], [2.404, 0.852, 12.965], [4.162, 3.597, 8.31], [8.523, 2.733, 10.153], [3.087, 7.08, 11.584], [7.372, 3.883, 5.729], [3.384, 2.216, 7.912], [7.768, 0.681, 8.465], [3.17, 9.232, 7.216], [5.41, 7.195, 6.457], [4.29, 4.11, 9.784], [6.696, 6.551, 10.494], [5.02, 9.597, 15.48], [5.585, 6.609, 7.972], [2.811, 0.039, 6.323], [4.114, -0.046, 11.145], [9.612, 7.793, 6.737], [8.996, 4.578, 7.613], [4.389, 8.449, 6.525], [5.712, 3.369, 7.825], [8.735, 7.894, 15.201], [4.386, 10.304, 23.095], [10.251, 7.203, 18.745], [5.858, 10.305, 21.71], [3.151, -0.014, 19.344], [3.093, 8.561, 23.467], [8.378, 6.803, 21.515], [7.396, 10.294, 17.836], [7.577, 8.544, 19.868], [0.463, 1.479, 17.608], [8.381, 3.304, 21.517], [10.213, 9.91, 18.514], [4.386, 3.304, 23.097], [6.97, 5.057, 22.001], [4.994, 9.99, 18.858], [0.442, 5.076, 18.134], [5.853, 6.805, 21.708], [0.287, 1.554, 23.518], [0.286, 8.556, 23.52], [5.936, 1.245, 17.957], [9.596, 4.918, 19.608], [8.384, 3.3, 19.161], [7.121, 1.539, 19.82], [1.864, 5.123, 19.87], [3.132, 10.305, 21.509], [5.534, 8.553, 23.523], [2.264, 8.569, 19.691], [9.638, 3.304, 23.098], [8.037, 0.581, 13.878], [1.719, 5.059, 21.996], [0.692, 9.013, 15.824], [1.619, 3.375, 17.931], [0.045, 6.062, 16.441], [1.723, 1.556, 21.994], [0.602, 6.808, 21.705], [7.41, 6.745, 17.738], [6.973, 1.554, 22.003], [1.888, 1.528, 19.903], [9.629, 1.718, 19.303], [6.638, 10.418, 12.739], [8.488, 6.676, 19.44], [5.858, 3.305, 21.71], [4.161, 4.746, 18.749], [1.722, 8.557, 21.993], [0.607, 10.306, 21.704], [0.284, 5.056, 23.52], [5.531, 5.056, 23.523], [8.258, 5.39, 15.281], [2.943, 3.284, 19.374], [9.636, 6.805, 23.097], [8.384, 10.298, 21.517], [7.106, 5.042, 19.799], [9.654, 3.532, 17.505], [5.08, 7.032, 18.88], [8.569, -0.03, 19.426], [3.13, 3.307, 21.513], [9.64, 10.302, 23.096], [8.344, 5.057, 23.471], [8.347, 1.557, 23.472], [0.963, 8.546, 17.762], [3.09, 5.061, 23.467], [4.188, 1.842, 18.787], [5.859, 9.202, 14.164], [6.971, 8.555, 22.0], [3.126, 6.814, 21.511], [0.605, 3.307, 21.705], [3.094, 1.558, 23.466], [4.383, 6.807, 23.096], [5.534, 1.554, 23.523], [3.235, 6.654, 19.347], [5.329, 0.548, 16.177], [8.344, 8.554, 23.473], [5.931, 5.232, 17.902], [5.543, 5.502, 16.005], [10.048, 3.198, 14.705], [6.24, 8.539, 18.224], [1.851, 0.051, 15.013], [1.457, 1.773, 15.803], [9.592, 0.915, 16.286], [3.449, 9.402, 15.182], [0.196, 0.012, 13.459], [9.29, 9.973, 15.002], [6.714, 3.227, 17.808], [6.779, 6.948, 15.223], [2.059, -0.092, 17.679], [0.003, 6.154, 13.981], [9.921, 6.779, 11.73], [9.123, 4.166, 12.331], [4.631, 7.32, 12.112], [2.507, 6.816, 14.901], [6.606, 3.735, 13.82]]}, "run_times": ["melt and quench of 2 cells with the learned potential PET-MAD, 64 runs (162 atoms): 1,989 to 7,762 s each on 4 vCPUs (AMD EPYC, Intel Xeon).", "r²SCAN relaxation, 128 runs (162 atoms): 109 to 644 s each on 16 vCPUs (AMD EPYC, Intel Xeon).", "HSE06 single point, 4 runs (162 atoms): 524 to 730 s each on 16 vCPUs (AMD EPYC)."]}